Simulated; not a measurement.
{"formula": "Nb7Au", "space_group": "P4/mmm", "property": "Mössbauer parameters", "of": {"nucleus": "197Au"}, "method": {"name": "r²SCAN", "program": "dft", "known_error": "Those of linear gold(I) were 11 to 38% too small, and those of square-planar gold(III) up to 1.9 mm/s off, most of all where the measured one is near zero."}, "notes": ["Spin–orbit coupling is left out, which can move the gradients at and beside Au. In our tests it moved some heavy elements' by next to nothing, and Bi's in Bi₂Se₃ by over half.", "The line was fitted to shifts from −1.47 to +2.45 mm/s, so one outside that range may be further off."], "values": {"sites": {"Au": {"isomer_shift_mm_per_s": null, "quadrupole_splitting_mm_per_s": 1.9, "Vzz_1e21_V_per_m2": 17.9, "asymmetry": 0, "Vzz_axis": "along c"}}}, "structure": {"cell": {"a": 6.519, "c": 3.371}, "sites": [["Nb", "1a", 0, 0, 0], ["Nb", "2f", 0, 0.5, 0], ["Nb", "4k", 0.2443, 0.2443, 0.5], ["Au", "1c", 0.5, 0.5, 0]], "relaxed_in": "r²SCAN", "starting_structure": "a guess, made by putting other elements into another crystal's structure, and relaxing or resizing it with learned potentials"}, "ground_state": {"method": "r²SCAN", "program": "dft", "energy_above_hull_meV_per_atom": 0, "magnetic_order": "none"}, "notes_on_the_results": {"notes": ["The parameters are for atoms at rest. Velocities are for the γ ray of 77.3 keV. The splitting has the sign of eQVzz, for the ground level's tabulated quadrupole moment Q of +547 mb (Stone, IAEA, INDC(NDS)-0833, 2021).", "At Au the isomer shift comes out as +4.82 mm/s.", "By Löwdin's projections in the DFT code, Au's d orbitals hold 9.45 electrons, and dxy + dx²−y² − (dxz + dyz)/2 − dz² is −0.05, with z along the axis of Vzz. These counts move charge from anions to cations, so they compare only between sites with like neighbours, and to about 0.03 electron. A positive imbalance makes Vzz more positive, but uneven p orbitals, which aren't counted, often outweigh it.", "The isomer shift is against a source in Pt, from the density at the nucleus by a straight line that is fitted to the measured shifts of 12 sites. It misses those by nearly a fifth of their range, so the shift isn't given as a value."]}, "run_times": {"this_property": ["r²SCAN single point with electric field gradients (8 atoms, 2,754 k-points): 80 s on 4 vCPUs (Intel Xeon).", "r²SCAN single point with electric field gradients on a coarser k-mesh as a check (8 atoms, 1,274 k-points): 53 s on 4 vCPUs (Intel Xeon).", "r²SCAN single point (8 atoms, 648 k-points): 14 s on 4 vCPUs (AMD EPYC).", "Together these used 9.8 vCPU-minutes."]}}